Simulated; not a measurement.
{"material": "an amorphous solid of 5.0% Li₂O, 95.0% GeO₂ by moles", "nominal_atomic_percent": {"Ge": 31.67, "Li": 3.33, "O": 65.0}, "how_its_cells_were_made": "The learned potential PET-MAD-S 1.6 cooled 6 melts of about 100 atoms (starting temperature 3500 to 4000 K) at 97 to 110 K/ps, with its pressure corrected to DFT's, to 45% of their starting temperature, and then to 300 K in a few ps. VASP, in r²SCAN+rVV10 without spin, then relaxed each glass's atoms and volume at 0 K. Springs kept the hot anions from pairing. So fast a quench leaves more disorder than a real glass has, and the composition may really crystallise or unmix.", "cell": "Number 2 of 6. One cell's values scatter about the glass's.", "atoms_in_the_cell": {"Ge": 32, "Li": 2, "O": 65}, "structure": {"method": "A learned potential's quench, last relaxed in r²SCAN+rVV10 by our DFT code.", "cubic_cell_side_angstrom": 11.722, "positions_angstrom": {"Ge": [[9.86, 9.32, 0.51], [6.97, 8.43, 11.66], [9.13, 4.08, 8.2], [3.62, 7.93, 8.67], [5.26, 10.13, 9.85], [4.59, 0.6, 6.79], [1.67, 7.32, 2.43], [5.49, 1.32, 9.62], [7.63, 3.86, 1.67], [3.33, 2.0, 0.16], [5.41, 10.64, 4.29], [2.35, 10.97, 11.27], [8.18, 6.53, 6.78], [8.73, 6.61, 1.2], [5.45, 5.44, 7.99], [0.92, 1.71, 3.65], [4.07, 7.57, 0.33], [5.09, 5.7, 2.55], [7.06, 7.56, 3.96], [3.14, 11.56, 2.38], [1.38, 9.76, 7.23], [7.72, 1.36, 3.74], [9.93, 0.17, 5.62], [6.81, 3.95, 10.19], [0.72, 8.37, 4.58], [1.75, 1.25, 6.64], [11.38, 10.45, 9.64], [9.43, 8.89, 5.53], [11.2, 1.61, 8.44], [6.7, 2.9, 6.35], [10.39, 11.59, 2.74], [2.3, 4.28, 2.17]], "Li": [[5.16, 3.21, 3.68], [7.88, 9.92, 2.84]], "O": [[8.35, 4.59, 9.68], [1.92, 7.09, 4.19], [1.41, 5.73, 1.75], [11.08, 0.46, 9.77], [10.15, 7.64, 1.04], [4.71, 10.84, 5.89], [11.51, 9.85, 7.99], [7.79, 6.89, 11.44], [8.76, 8.43, 3.98], [4.66, 2.29, 10.82], [6.23, 0.36, 3.75], [6.49, 8.9, 10.07], [2.22, 0.55, 3.67], [3.37, 1.7, 6.14], [4.56, 5.97, 0.9], [9.53, 5.5, 7.26], [6.5, 9.3, 4.15], [0.43, 8.55, 2.82], [3.97, 1.19, 1.6], [10.98, 11.12, 4.37], [6.32, 4.46, 2.66], [6.19, 1.29, 6.82], [2.03, 10.81, 1.26], [7.44, 7.08, 2.28], [3.96, 10.34, 11.04], [6.75, 2.44, 9.26], [10.73, 10.53, 1.39], [1.54, 9.59, 5.5], [5.46, 8.54, 0.81], [7.5, 6.32, 5.17], [9.03, 4.92, 1.49], [4.16, 10.37, 3.1], [10.59, 0.64, 7.13], [3.78, 4.58, 3.08], [1.12, 2.09, 8.03], [1.22, 10.06, 10.34], [3.61, 7.48, 10.38], [2.76, 8.12, 1.33], [1.35, 3.34, 3.27], [10.44, 3.11, 8.81], [6.9, 6.38, 7.93], [2.07, 8.35, 8.02], [2.22, 0.98, 10.98], [4.28, 0.61, 8.54], [6.74, 2.75, 4.61], [4.52, 9.43, 8.42], [11.34, 1.34, 2.54], [5.43, 4.88, 9.65], [8.08, 2.32, 2.29], [5.33, 6.96, 3.71], [8.66, 11.64, 2.9], [8.26, 3.13, 7.04], [10.19, 9.54, 10.53], [8.94, 10.51, 5.96], [9.0, 1.49, 4.98], [5.5, 4.13, 6.81], [2.06, 11.37, 7.34], [0.59, 1.7, 5.38], [11.02, 8.13, 5.54], [2.56, 3.48, 0.63], [6.26, 11.54, 10.08], [6.81, 3.64, 0.15], [8.1, 9.52, 0.78], [4.1, 6.51, 7.76], [8.7, 8.16, 6.93]]}}, "density": {"method": "The volume that VASP's r²SCAN+rVV10 gave after the learned potential's quench.", "known_error": "It was 4% from the measured density (root mean square) in 45 oxide glasses and dense films.", "caution": "Some of these results are doubtful; see the notes after them.", "g_per_cm3": 3.48, "notes_on_the_results": {"caution": ["In this cell, 8.6% of the volume lies over 2.2 Å from any atom, where another cell of this glass has 3%. Such holes can put the density, the conductivity and the dielectric constants far under a dense film's."]}}, "thermal_conductivity": {"method": "Calculated by the harmonic theory of Allen and Feldman, in r²SCAN+rVV10 without spin, by our plane-wave PAW DFT code. That relaxed the cell's atoms again at its volume, to 0.003 eV/Å, and found its force constants by perturbation theory, at 500 eV and Γ. They were interpolated to 4×4×4 wavevectors, with the long-ranged forces of the Born charges. A mode's diffusivity sums its couplings to the others by the heat flux, and we gave that sum's delta function a Gaussian's standard deviation of 1.1 meV, which is four spacings of the lower half of the modes. The modes have Bose–Einstein statistics, and the structure is frozen at every temperature. Anharmonicity, the long free paths of sound waves, any electrons' heat and a film's interfaces are left out.", "known_error": "It usually reads low, and it failed its check on films. For about 55 bulk oxide glasses at room temperature, it gave a median 0.8 of the measured value, and 0.65 to 1.1 for eight in ten. About a quarter of those were measured as diffusivities, which we multiplied by our own heat capacities. For 19 oxide and nitride films the median was 0.8 too, but that range was 0.5 to 1.6, and it predicted the changes between one laboratory's films no better than assuming none. In–Zn and In–Ga–Zn oxides read 0.45 to 0.75, and no oxide of Hf or Zr could be checked. Other temperatures are nearly unchecked, and the cold values can be much lower still, as Si₃N₄'s was at 100 K.", "at_300_k_w_per_m_k": 0.556, "along_x_y_and_z_at_300_k_w_per_m_k": [0.497, 0.608, 0.562], "by_temperature_w_per_m_k": {"100 K": 0.352, "150 K": 0.441, "200 K": 0.494, "250 K": 0.53, "300 K": 0.556, "400 K": 0.59, "500 K": 0.611, "600 K": 0.624}}, "dielectric_response": {"method": "Perturbation theory in r²SCAN+rVV10 by our DFT code, on a shifted 2×2×2 mesh, with the ions' part from the harmonic modes at Γ. One soft mode can dominate that part in a cell.", "known_error": "These weren't themselves checked against measurements. In 356 oxide cells both constants were a median 2% above those of a method in VASP, whose static constant erred by about 25% against measured oxides. That one was 1.6 to 1.8 times too high for five of nine films with much La or Zr, and only 0.4 to 0.6 of the four highest measured constants, those of Nb₂O₅, SrTa₂O₆, LaLuO₃ and a bismuth borate.", "electronic_dielectric_constant": 2.56, "static_dielectric_constant": 8.01, "mean_born_charges_e": {"Ge": 3.24, "Li": 1.04, "O": -1.63}}, "run_times": ["r²SCAN+rVV10 relaxation, perturbation theory with a field and Allen–Feldman sums in our DFT code (99 atoms): 658 s on 16 vCPUs (AMD EPYC)."]}